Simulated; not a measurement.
{"formula": "LaPd4Sb", "space_group": "Cmmm", "property": "relaxed structure and formation energy", "method": {"name": "r²SCAN", "program": "dft", "known_error": "On alloys and other crystals with few anions or none in our tests, it missed measured formation enthalpies by 0.05 eV per atom and volumes by 1.5% on average. Its competing phases and elements may have used one too. Put on one zero, their energies agreed within 0.13 meV per atom in nine of ten, but about one magnetic run in fifty ended in another state."}, "notes": ["A learned potential took the relaxation's first steps, and DFT finished it. No distortion of lower symmetry was looked for, except any that an order of spins or orbitals brings, so the crystal may be unstable against one.", "The values with spin–orbit coupling rest on a further run, with no atom moved. All the others leave it out.", "The hull is built from a list of measured and predicted phases of these elements, in the same method. Most of those were relaxed by a learned potential and then loosely by DFT, which in a few left the potential's cell as it was.", "In our tests the cohesive energies of 22 transition metals missed by 0.4 eV per atom on average, and a compound carries its elements' errors in proportion.", "The states at the Fermi level are averaged over about 0.1 eV.", "A label such as Pd1 counts that element's sites, in the structure's order.", "The formation energy is relative to double hcp La, fcc Pd (ferromagnetic in r²SCAN, unlike the real metal; the moments lower that metal by about 10 meV per Pd atom) and rhombohedral Sb.", "Our list of phases has no other structure of this formula, so none was compared."], "structure": {"cell": {"a": 5.596, "b": 9.062, "c": 4.61}, "sites": [["La", "2a", 0, 0, 0], ["Pd", "4f", 0.25, 0.25, 0.5], ["Pd", "4i", 0, 0.3338, 0], ["Sb", "2c", 0.5, 0, 0.5]], "relaxed_in": "r²SCAN", "before_relaxation": {"source": "a guess, made by putting other elements into another crystal's structure, and relaxing or resizing it with learned potentials", "space_group": "Cmmm", "cell": {"a": 5.632, "b": 9.074, "c": 4.582}, "sites": [["La", "2a", 0, 0, 0], ["Pd", "4f", 0.25, 0.25, 0.5], ["Pd", "4i", 0, 0.3313, 0], ["Sb", "2c", 0.5, 0, 0.5]]}}, "values": {"formation_energy_eV_per_atom": -0.788, "energy_above_hull_meV_per_atom": 0, "cohesive_energy_eV_per_atom": 4.6, "band_gap_eV": 0.0, "states_at_fermi_level_per_eV_per_atom": 0.45, "unenhanced_sommerfeld_coefficient_mJ_per_K2_per_mol_of_atoms": 1.05, "density_g_per_cm3": 9.75, "volume_Å3_per_atom": 19.48, "magnetic_order": "none", "formation_energy_with_spin_orbit_eV_per_atom": -0.783, "band_gap_with_spin_orbit_eV": 0.0, "states_at_fermi_level_with_spin_orbit_per_eV_per_atom": 0.45, "dimensions_of_bonding": 3, "is_polar": false, "nearest_neighbours_Å": {"Pd–Sb": 2.66, "La–Pd": 3.03}, "neighbours": {"La": "14 Pd (2 at 3.03, 4 at 3.18 and 8 at 3.52 Å) and 4 Sb at 3.63 Å", "Pd1": "2 Sb at 2.66 Å, 6 Pd at 2.80 Å and 4 La at 3.52 Å", "Pd2": "2 Sb at 2.75 Å, 7 Pd (4 at 2.80, 1 at 3.01 and 2 at 3.18 Å) and 3 La (1 at 3.03 and 2 at 3.18 Å)", "Sb": "8 Pd (4 at 2.66 and 4 at 2.75 Å) and 4 La at 3.63 Å [icosahedron]"}, "lowest_mixture_of_other_formulas": [{"formula": "La2Pd9Sb3", "space_group": "Cmcm", "share_of_atoms": 0.721, "formation_energy_eV_per_atom": -0.771, "structure_is_by_analogy": true}, {"formula": "La8Pd24Sb", "space_group": "Pm-3m", "share_of_atoms": 0.263, "formation_energy_eV_per_atom": -0.854, "structure_is_by_analogy": true}, {"formula": "Pd20Sb7", "space_group": "R-3", "share_of_atoms": 0.017, "formation_energy_eV_per_atom": -0.439, "structure_is_from": "the Materials Project"}], "energy_above_that_mixture_meV_per_atom": -1}, "notes_on_the_results": {"notes": ["The relaxed crystal is itself among the listed phases, one built by analogy with a form of LaNi₄Si.", "No lower state came from starting with parallel spins."]}, "run_times": {"relaxation_and_ground_state": ["The learned potential PET-MAD, first guess at the structure, which DFT may not use (6 atoms): 9 s on 4 vCPUs (Intel Xeon).", "r²SCAN single point, 5 runs (6 atoms): from 8 s (256 k-points, light settings) to 17 s (768 k-points) on 4 vCPUs (AMD EPYC), summing to 64 s.", "r²SCAN relaxation (6 atoms, 336 k-points, 7 steps): 23 s on 4 vCPUs (AMD EPYC).", "r²SCAN relaxation (6 atoms, 768 k-points, 4 steps): 13 s on 16 vCPUs (AMD EPYC).", "r²SCAN single point with band energies (6 atoms, 360 k-points, bands at 311 k-points): 11 s on 16 vCPUs (AMD EPYC).", "r²SCAN single point with density of states (6 atoms, 216 k-points, 1,728-point k-mesh for the density of states): 19 s on 4 vCPUs (AMD EPYC).", "r²SCAN+SOC single point with density of states (6 atoms, 216 k-points, 1,728-point k-mesh for the density of states): 22 s on 16 vCPUs (AMD EPYC).", "Together these used 20 vCPU-minutes."]}}